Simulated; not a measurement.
{"formula": "AlH5", "space_group": "P2/m", "property": "spin–orbit splittings at the band edges", "method": {"name": "r²SCAN with spin–orbit coupling", "program": "dft", "known_error": "In our tests on 11 semiconductors with no atom heavier than tellurium, r²SCAN's split-off energies were typically 5% under the measured ones (in Carrier and Wei, arXiv:cond-mat/0403409), while its gaps are usually too narrow, and its spin splittings have had only one test against measurement (Sakano et al., arXiv:1205.3005)."}, "notes": ["The bands, and so the gap, were made self-consistent with spin–orbit coupling, with no atom moved.", "The crystal has an inversion, which with time reversal keeps every level twofold, so no band's spins are split.", "Coordinates of k are in the reciprocal axes of the conventional cell.", "The remaining notes are on the crystal's structure and ground state.", "The gap in r²SCAN+rVV10 is typically 20 to 30% too narrow, by our tests."], "values": {"r²SCAN_gap_without_the_coupling_eV": 2.8, "r²SCAN_gap_with_the_coupling_eV": 2.8, "valence_top_at": "Γ", "conduction_bottom_at": "near k = (0.5, 0.5, −0.01)", "valence_spin_splitting_meV": 0, "valence_spin_splitting_coefficient_α_eV_Å": 0, "conduction_spin_splitting_meV": 0, "conduction_spin_splitting_coefficient_α_eV_Å": 0}, "structure": {"cell": {"a": 2.612, "b": 3.386, "c": 6.322, "beta": 91.63}, "sites": [["Al", "1a", 0, 0, 0], ["H", "1b", 0, 0.5, 0], ["H", "2m", 0.4875, 0, 0.8176], ["H", "2n", 0.1075, 0.5, 0.5399]], "relaxed_in": "r²SCAN+rVV10", "starting_structure": "a calculated one from the Alexandria database"}, "ground_state": {"method": "r²SCAN+rVV10", "program": "dft", "energy_above_hull_meV_per_atom": 35, "magnetic_order": "none"}, "notes_on_the_results": {"notes": ["Without the coupling, neither edge is a threefold level that lies clear of the other bands, so no split-off energy is given."]}, "run_times": {"this_property": ["r²SCAN single point, 2 runs (6 atoms): 3 s (160 k-points) and 10 s (648 k-points) on 4 vCPUs.", "r²SCAN single point with band energies, 2 runs (6 atoms, 160 k-points): 3 s (bands at 292 k-points) and 5 s (bands at 20 k-points) on 4 vCPUs.", "r²SCAN+SOC single point with band energies (6 atoms, 160 k-points, with a search for the band edges over many further k-points): 6 s on 16 vCPUs (Intel Xeon).", "Together these used 3.0 vCPU-minutes."]}}